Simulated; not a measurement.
{"defect": "a dangling bond on Si, backed by three Si", "passivant": "H", "place": "0.6 Å into the Si from interface 1, the upper (001) face of Si under HfO₂", "stack": "HfO₂ on Si(001)", "series": ["one dangling bond's passivants (at H111, a dangling bond on Si, backed by three Si) in a stack of HfO₂ on Si(001), by the passivant", "H on the dangling bonds in a stack of HfO₂ on Si(001)"], "model": "The clean cell has 237 atoms and is 10.9 × 10.9 Å in the plane. It repeats 17 Å of Si and 14 Å of amorphous HfO₂, with no vacuum. The cell is a periodic stack of 17 Å of Si(001), at its own r²SCAN lattice in the plane, and 14 Å of amorphous HfO₂, of about 10.0 g/cm³. The channel's two faces have 24 Si–O and 4 Si–H bonds, and 2 Si–Si between their own atoms. The film has just enough oxygen to close every shell. The learned potentials NEP89 and PET-MAD melted the film and cooled it over about 160 ps, with restraints that kept the faces' chosen bonds, the layers and a small dipole, and kept it from crystallising. It was chosen from several such quenches for a clean gap and a weak field in the channel, in r²SCAN. r²SCAN made and undid 24 defects in it, to let it settle, and relaxed its atoms and its period. A real interface has many local structures, and this is only one model.", "method": "Plane-wave PAW DFT in our DFT code, with waves that fade out about a cutoff of 510 eV and end at 561, the one k-point (¼, ¼, ¼) and 0.01 eV of Gaussian smearing. The meta-GGA r²SCAN and the screened hybrid HSE06 each relaxed all the atoms, at a fixed lattice. The learned potential PET-MAD, which knows no charge, relaxed 12 starts of the bare defect and 13 with the passivant, and proposed their forms. Rough neutral single points, and then the relaxed states' orbitals, suggested which charges could be stable with the Fermi level between about -1.6 and 2.7 eV on HSE06's scale below. No charge past ±4 was tried, nor past ±2 in a cell that differs from the clean one only by an O atom or an added H. r²SCAN relaxed the likeliest forms, and any that were built by rule, with the charge +1, 0 or −1 when bare and 0 with the passivant. In each charge that the passivated one held, it also relaxed any new form among the lowest two that another learned potential found from those forms and 32 or more distortions. HSE06 relaxed the lowest of them, and further starts. Each charge's lowest state was then solved again with a free spin and a search for lower electronic states. A charge counts only if it stays at the defect, and its periodic images are removed by this study's own solution of Komsa and Pasquarello's model for layered dielectrics. The single points are only of the charges that HSE06 holds. So small a cell can't show a shallow level. A layer's band edges are calculated apart, in the same functional on a k-mesh, and lined up by the potential at its inner atoms. They are the bulk material's, and lack a thin layer's confinement, though a monolayer's are those of the lone sheet. A crystal's have r²SCAN's shift from spin–orbit coupling, which nothing else has, and a glass's lie in the tails of its bands. No energy has vibrations or temperature.", "known_errors": "Against 10 measured activation energies of H₂'s reaction with dangling bonds and of the H's loss, with zero-point terms, HSE06 was 0.35 eV off on average (16% of their size). That missed our marks, but beat predicting no change between like cases. The others' mean misses were: HISS 0.36 eV (17%), r²SCAN 0.39 eV (18%). At the Si and Ge of a channel, its barriers counted from H₂ in the gas were on average 0.33 eV too low (21%), and its energies to free an H atom 0.48 eV too high (18%). Some of the measured barriers count from H₂ dissolved in the oxide, which could move that first error by 0.1 eV (6%) either way. Those are all in Si, SiGe, SiC or SiO₂, and no other material's, passivant's or step's energy was checked. r²SCAN's anharmonic X–H stretches were on average 2.6% from 12 measured ones, some of them on free surfaces. That failed our check, as it did no better between like cases than predicting no change. Against 10 measured levels of dangling bonds at Si and SiC under SiO₂, HSE06 was 0.58 eV off on average (28% of the gap). That failed our check, as it did no better between like cases than predicting no change. On Si its +1/0 levels were on average 0.31 eV too low (28%), and its 0/−1 levels 0.13 eV too high (12%). On SiC those of a C adatom over a second-layer C, which may not be the measured centre, were 2.01 eV too high (62%). Against 46 measured levels of main-group defects in bulk crystals, placed in the middle of such stacks' channels, HSE06 gave a value for 43, and was 0.13 eV off on average (7% of the gap). That missed our marks, but beat predicting no change between like cases. Against 24 measured levels of transition metals placed likewise, HSE06 was 0.18 eV off on average (13% of the gap). That passed our check. Against 9 measured levels in insulators, which are less surely assigned, HSE06 gave a value for 7, and was 0.54 eV off on average (8% of the insulator's calculated gap), mostly too low. That missed our marks, but beat predicting no change between like cases. Against 36 measured valence offsets at insulators, HSE06 was 0.73 eV off on average (36% of their size), mostly too low. That missed our marks, but beat predicting no change between like cases. HSE06's isotropic hyperfine couplings were a median of 22% from 9 measured ones. That missed our marks, but beat predicting no change between like cases. This stack's HSE06 barrier for holes from Si into amorphous HfO₂, as a mean over its interfaces, is 0.20 eV (8%) under the median of 6 laboratories' measurements, which span 0.6 eV. This stack's HSE06 barrier for electrons from the valence edge of Si into amorphous HfO₂, as a mean over its interfaces, is 0.07 eV (2%) under one laboratory's measurement. A 4×4 k-mesh moved r²SCAN's formation energies of seven defects by up to 0.03 eV (about 1%) in a stack on Si that is 12 Å wide, and a Si vacancy's by 0.18 eV (about 5%) in one of 11 Å. The search for forms had one round unless the method says two, and it can miss a lower one, above all in a glass. After one round, a harder search put some charge over 0.1 eV lower in r²SCAN in 18 of 70 random defects, by 0.55 eV on average (19% of those formation energies) and up to 1.3. After two, a third round did so in 8 of 50 others, by 0.47 eV on average (23% of those formation energies) and up to 1.0. A state with fewer than two unpaired electrons had our DFT code's light search for lower electronic states, and its standard one lowered none of 180 such states. In 139 defects, VASP's r²SCAN levels on the same structures differed by 0.02 eV on average (0.8% of the first layer's HSE06 gap). In 73 cases drawn at random, a wider search from another seed found a passivated form over 0.1 eV lower in r²SCAN for 21, by up to 3.44 eV (74% of its binding energy). In 69 cases, VASP's r²SCAN binding energy on the same structures differed by 0.03 eV on average (0.5%).", "notes": ["The passivated site is the clean stack's own, which was built round this H.", "In each charge the search preferred forms in which the passivant stays as a cap on that atom. One with other bonds can be lower.", "The lone interstitial: In HSE06's charge +1 it brings the new bonds Si36–H238 and Si43–H238. In HSE06's charge −1 it brings the new bond Si55–H238.", "Bare: In r²SCAN charge +1 lies 0.39 eV lower, by its relaxation alone, once the defect has moved to a site nearby, which isn't counted here.", "With the passivant: No other charge was run, as no form had an orbital at the defect that could take one in that range. This cell can't show a shallow level.", "With the passivant: The defect may have further levels in its own layer's wider gap, since a charge whose orbital lies in the bands of Si can't be kept on it here."], "conventions": "Edges, levels and orbitals count from each functional's own valence edge of Si, where that layer comes nearest to the bare defect, though a lone interstitial inside that layer counts from the edge at its own place. A built-in field makes that edge vary with depth, which moves any energy that changes the charge. A binding energy is what it takes to remove the passivant, and a reaction energy is negative where passivation gives energy off. An energy at an edge or at mid-gap has the Fermi level there in Si, and each defect in its lowest held charge. Atoms keep their numbers in the clean stack, added ones follow those, and z runs across the layers. Each near atom is at its periodic image nearest the defect, so a bond may cross the cell's edge. An IAO charge is an atom's charge in our DFT code's intrinsic atomic orbitals.", "band_edges_eV": {"HSE06": {"Si": {"valence": 0.0, "conduction": 1.13}, "amorphous HfO₂": {"valence": -2.18, "conduction": 3.38}}, "HISS": {"Si": {"valence": 0.0, "conduction": 1.41}, "amorphous HfO₂": {"valence": -2.5, "conduction": 3.86}}, "TASK": {"Si": {"valence": 0.0, "conduction": 1.0}, "amorphous HfO₂": {"valence": -1.91, "conduction": 3.41}}, "r²SCAN": {"Si": {"valence": 0.0, "conduction": 0.76}, "amorphous HfO₂": {"valence": -1.67, "conduction": 2.78}}, "G₀W₀ from HSE06, in the bulk crystal, on HSE06's scale, with no like correction to the defect's levels": {"known_error": "G₀W₀'s edges aren't shown to be better than the hybrids'. It has no vertex terms or vibrations, its gap of Si is 1.41 eV, or 26% over the 1.12 measured at room temperature, and a start from r²SCAN made seven crystals' gaps 6 to 15% narrower.", "Si": {"valence": -0.55, "conduction": 0.86}}}, "binding_energy_eV": {"against a free H atom": {"with both in charge 0": {"HSE06": 3.29, "HISS": 3.36, "r²SCAN": 3.3}, "at the valence edge": {"HSE06": 3.24, "HISS": 3.19, "r²SCAN": 3.3}, "at mid-gap": {"HSE06": 3.29, "HISS": 3.36, "r²SCAN": 3.3}, "at the conduction edge": {"HSE06": 3.02, "HISS": 3.14, "r²SCAN": 3.16}}, "against interstitial H, as found at one place 7.9 Å into the Si": {"at the valence edge, where HSE06 gives that the charge +1": {"HSE06": 1.8, "r²SCAN": 2.01}, "at mid-gap, where HSE06 gives that the charge +1": {"HSE06": 2.42, "r²SCAN": 2.39}, "at the conduction edge, where HSE06 gives that the charge −1": {"HSE06": 2.07, "r²SCAN": 2.26}}}, "reaction_energy_at_mid-gap_eV": {"exchanging atoms with H₂ molecules": {"HSE06": -1.02, "HISS": -1.1, "r²SCAN": -0.96}}, "effect on the gap of Si": {"bare, it has a deep level in the gap; with the passivant, it is neutral across the gap": ["HSE06", "HISS", "r²SCAN"]}, "lowest_held_charges_as_the_Fermi_level_rises_through_that_gap": {"bare": {"HSE06": ["+1", "0", "−1"], "HISS": ["+1", "0", "−1"], "TASK": ["0", "−1"], "r²SCAN": ["0", "−1"]}, "passivated": {"HSE06": ["0"], "HISS": ["0"], "r²SCAN": ["0"]}}, "charge_transition_levels_eV": {"bare": {"+1/0": {"HSE06": 0.05, "HISS": 0.17, "TASK": -0.21, "r²SCAN": -0.2}, "0/−1": {"HSE06": 0.85, "HISS": 1.19, "TASK": 0.73, "r²SCAN": 0.62}}, "passivated": "No deep level was found."}, "agreement_of_the_functionals": {"spread_of_the_binding_energy_at_mid-gap": "0.07 eV, or 2% of HSE06's binding energy", "all_give_the_reaction_with_the_elements_one_sign": true, "all_give_one_effect_on_the_gap": true}, "bare_at_mid-gap_in_HSE06": [{"charge": "0", "net_spin_moment_mu_B": 1, "atoms": [{"atom": "Si100", "bonds_angstrom": {"Si91": 2.335, "Si92": 2.346, "Si99": 2.398}, "bond_angles_degrees": [109.0, 109.1, 112.7], "iao_charge": -0.06, "iao_charge_in_the_clean_stack": 0.05}], "largest_move_of_a_host_atom_angstrom": {"within 5 Å": 0.07, "beyond": 0.04}, "hirshfeld_spins": {"Si100": 0.55}, "hyperfine_couplings_MHz": [{"atom": "Si100", "isotope": "Si-29", "isotropic": -261.6, "principal_values": [-398.8, -193.5, -192.5]}, {"atom": "Si83", "isotope": "Si-29", "isotropic": -50.0, "principal_values": [-55.9, -47.8, -46.2]}, {"atom": "Si84", "isotope": "Si-29", "isotropic": -47.3, "principal_values": [-51.9, -46.0, -44.1]}, {"atom": "Si99", "isotope": "Si-29", "isotropic": -8.1, "principal_values": [-16.4, -4.9, -3.0]}], "localised_orbitals": [{"eV": -0.22, "spin": "up", "filling": 1.0, "share_on_the_near_atoms": 0.42, "largest_shares": {"Si100": 0.2, "Si83": 0.03}}, {"eV": 1.2, "spin": "down", "filling": 0.0, "share_on_the_near_atoms": 0.69, "largest_shares": {"Si100": 0.35, "Si99": 0.05}}], "included_correction_for_periodic_images_eV": 0.0}], "passivated_in_HSE06": [{"charge": "0", "net_spin_moment_mu_B": 0, "atoms": [{"atom": "Si100", "bonds_angstrom": {"H111": 1.479, "Si91": 2.344, "Si92": 2.364, "Si99": 2.404}, "bond_angles_degrees": [106.1, 107.4, 108.6, 108.7, 111.8, 114.0], "iao_charge": 0.05, "iao_charge_in_the_clean_stack": 0.05}, {"atom": "H111", "bonds_angstrom": {"Si100": 1.479}, "iao_charge": -0.07, "iao_charge_in_the_clean_stack": -0.07}], "distances_across_the_defect_angstrom": {"Si100–H111": 1.48}, "largest_move_of_a_host_atom_angstrom": {"within 5 Å": 0.0, "beyond": 0.0}, "included_correction_for_periodic_images_eV": 0.0, "near_atoms_angstrom": {"Si100": [-0.1, -0.21, -0.7], "H111": [0.1, 0.21, 0.7], "Si91": [-0.97, 1.59, -1.92], "Si99": [-1.75, -1.96, -0.63], "Si92": [1.84, -1.11, -1.72], "O192": [1.83, 0.08, 2.24], "O110": [-2.11, -2.41, 0.87], "O164": [-0.4, 2.48, 2.2], "Hf224": [1.6, 2.18, 2.37], "O112": [2.92, 2.08, 0.62], "Si97": [-2.65, 2.77, -0.79], "Si84": [0.56, -2.41, -3.25], "Si83": [-2.28, 0.32, -3.39], "Si96": [-3.5, -1.06, -1.94], "Hf182": [1.26, -1.2, 3.8], "O157": [-2.86, 0.93, 2.97], "Si89": [-0.77, -3.73, -1.83], "Hf154": [3.9, 0.18, 1.7], "O210": [-0.56, -0.17, 4.24]}}], "hydrogen's_vibrations_in_r²SCAN": {"charge": "0", "stretches_with_only_that_bond's_atoms_moving_per_cm": [{"bond": "Si100–H111", "length_angstrom": 1.48, "with_H": {"harmonic": 2241, "anharmonic_fundamental": 2176}, "with_D": {"harmonic": 1613, "anharmonic_fundamental": 1579}}], "harmonic_modes_of_its_H_with_all_other_atoms_held_per_cm": [574, 589, 2207], "their_zero_point_energy_eV": {"H": 0.209, "D": 0.148}}, "run_times": ["r²SCAN relaxation in our DFT code, 39 runs (236 to 238 atoms): 95 to 728 s each on 16 vCPUs (AMD EPYC, Intel Xeon).", "search of the defect's forms with the learned potential PET-MAD, 4 runs (236 to 238 atoms): 147 to 354 s each on 16 vCPUs (AMD EPYC, Intel Xeon).", "r²SCAN single point with a search for lower states in our DFT code, 8 runs (236 to 238 atoms): 243 to 1,078 s each on 16 vCPUs (AMD EPYC, Intel Xeon).", "r²SCAN rough single points on the proposed forms in our DFT code, 8 runs (236 to 238 atoms): 102 to 216 s each on 16 vCPUs (AMD EPYC, Intel Xeon).", "HSE06 relaxation in our DFT code (237 atoms): 712 s on 16 vCPUs (AMD EPYC).", "HSE06 single point with a search for lower states in our DFT code (237 atoms): 1,194 s on 32 vCPUs (AMD EPYC).", "HSE06 relaxation in our DFT code, 9 runs (236 to 238 atoms): 20 to 43 s each on one H200.", "HSE06 single point with a search for lower states in our DFT code, 6 runs (236 to 238 atoms): 56 to 67 s each on one H200.", "HISS single point with a search for lower states in our DFT code, 3 runs (236 atoms): 71 to 94 s each on one H200.", "HISS single point with a search for lower states in our DFT code (237 atoms): 1,365 s on 32 vCPUs (AMD EPYC).", "TASK single point with a search for lower states in our DFT code, 4 runs (236 to 237 atoms): 240 to 471 s each on 16 vCPUs (AMD EPYC).", "relaxations with a learned potential, and not DFT, 7 runs (237 to 238 atoms): 5 to 11 s each on one shared H100.", "HSE06 relaxation in our DFT code (237 atoms): 21 s on one H100.", "HSE06 single point with a search for lower states in our DFT code (237 atoms): 62 s on one H100.", "HISS single point with a search for lower states in our DFT code (237 atoms): 78 s on one H100.", "r²SCAN displacements of hydrogen in our DFT code (237 atoms): 543 s on 16 vCPUs (AMD EPYC)."]}